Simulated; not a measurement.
{"formula": "Ta3As", "space_group": "C2/c", "property": "orbital make-up of the electronic states", "method": {"name": "r²SCAN, with Löwdin's projections of the states", "program": "our DFT code", "known_error": "In our tests on 61 crystals, our DFT code and VASP agreed within 0.05 eV on a centre and 1 point on a share nine times in ten, but another choice of orbitals often changes a share by 10 to 60% of itself, and typically moves a centre by 0.1 eV, or by 0.3 for an early metal's d and 0.7 for a metal's p."}, "notes": ["Our DFT code projects the states on free atoms' orbitals, made orthogonal by Löwdin's method, and our own script averages over energy, so counts and shares are approximate.", "A shell's centre is the mean energy of the middle 80% of its filled states, over all its element's atoms, and its marks are the means around their 10% and 90% points. Its count includes its share of the bonds, so a formally empty shell has one too.", "Energies are from the Fermi level, and states are counted down to −17 eV. A shell may have gaps between its marks, so its centre is a mean and needn't be a level. Weight in a distant band can pull a mark far out, and the centre too.", "Densities of states are of both spins, and are converged to about 5%, except beside narrow peaks and in dips. Those at the Fermi level are averaged over about 0.1 eV, so beside a steep edge they take in its tail.", "The rest of the states lies in shells that aren't named, such as most elements' outer s, or in no orbital, as between the atoms. Most metals' empty p shells aren't projected on, so their neighbours' counts and shares take in part of that weight.", "These states are calculated without spin–orbit coupling, which would split Ta 5d.", "The remaining notes are on the crystal's structure and ground state.", "A real form can lie above another if it is made at high pressure or temperature. DFT can also misrank two forms, as r²SCAN puts rutile above anatase, and hcp Co above bcc."], "structure": {"cell": {"a": 14.718, "b": 5.108, "c": 14.573, "beta": 90.67}, "sites": [["Ta", "8f", 0.0485, 0.251, 0.0062], ["Ta", "8f", 0.0663, -0.0018, 0.3292], ["Ta", "8f", 0.0743, 0.4897, 0.6776], ["Ta", "8f", 0.1588, 0.246, 0.5044], ["Ta", "8f", 0.2417, 0.2425, 0.2976], ["Ta", "8f", 0.2471, 0.2305, 0.9091], ["As", "8f", 0.1001, 0.4996, 0.8595], ["As", "8f", 0.1141, 0.0136, 0.1563]], "relaxed_in": "r²SCAN", "starting_structure": "a calculated one from the Materials Project"}, "values": {"filled_shells": {"Ta 5d": {"electrons_per_atom": 4.1, "centre_eV": -2.48, "lower_mark_eV": -6.0, "upper_mark_eV": -0.6}, "As 4s": {"electrons_per_atom": 1.4, "centre_eV": -13.1, "lower_mark_eV": -13.7, "upper_mark_eV": -9.6}, "As 4p": {"electrons_per_atom": 3.6, "centre_eV": -5.42, "lower_mark_eV": -7.2, "upper_mark_eV": -2.8}}, "states_at_the_fermi_level_per_eV_per_atom": 0.51, "mean_states_per_eV_per_atom_in_ranges_from_the_fermi_level": {"−1.5 to 0 eV": 0.66, "−0.3 to 0 eV": 0.54, "0 to 0.3 eV": 0.51, "0 to 1.5 eV": 0.56}, "shares_at_the_fermi_level_percent": {"Ta 5d": 89, "As 4p": 3, "the rest": 8}, "states_at_the_fermi_level_per_eV_per_atom_of_its_element": {"Ta 5d": 0.61, "As 4s": 0.007, "As 4p": 0.062}}, "ground_state": {"method": "r²SCAN", "program": "our DFT code", "energy_above_hull_meV_per_atom": 11, "magnetic_order": "none"}, "notes_on_the_results": {"notes": ["Within 1.5 eV of the Fermi level the density of states, per eV and atom and averaged over about 0.1 eV, is highest (0.84) at the lower end of that range. Within 1.5 eV of the Fermi level it is lowest (0.47) at +0.40 eV.", "The remaining notes are on the crystal's structure and ground state.", "The crystal lies 11 meV per atom above another structure of this formula, one from the Materials Project in space group P4_2/n."]}, "run_times": {"this_property": ["Our DFT code, r²SCAN single point with density of states (32 atoms, 192 k-points, 980-point k-mesh for the density of states): 7.4 min on 16 vCPUs (AMD EPYC)."]}}